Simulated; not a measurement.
{"formula": "MgZr6Fe2", "space_group": "Immm", "property": "magnetic ground state among collinear orders", "method": {"name": "r²SCAN", "program": "dft", "known_error": "On metals of V to Ni other than oxides and halides in our tests, it told rightly whether a magnet has a net moment or is an antiferromagnet in 82 of 96, made strong magnets' net moments 14% too large on average, and gave moments to 13 of 22 that have no magnetic order. Its competing phases and elements may have used any of our builds. Put on one zero, their energies agreed within 0.13 meV per atom in nine of ten, but about one magnetic run in fifty ended in another state."}, "notes": ["The moments are spins alone, and a site's is that within a sphere whose radius is about 0.4 of its atom's shortest bond.", "A label such as Zr1 counts that element's sites, in the structure's order.", "r²SCAN puts the magnetic metals Cr, Fe and Co too low in energy beside many of their compounds, so one that has been made can seem unstable, most of all where that element is among its competing phases.", "Plain r²SCAN's moments in the antiferromagnetic metals that we tested were about right where the measured ones are large, but 1 to 2 μB too high where those are about 2 μB or less. Plain r²SCAN also gives moments, small or large, to many metals that have no magnetic order."], "caution": "Some of these results are doubtful; see the notes after them.", "values": {"magnetic_order": "antiferromagnetic", "kind_of_order_is_decided_in_this_method": true, "net_moment_μB_per_formula_unit": 0.0, "site_moments_μB": {"Zr1": [0.14, -0.14], "Zr2": [0.13, -0.13], "Zr3": [0.11, -0.11], "Fe1": [1.5, -1.5], "Fe2": [1.47, -1.47]}, "list_of_orders": [{"order": "the ground state's order (spins opposed in none of the Fe2–Fe2 pairs at 2.31 Å, all of the Fe1–Fe1 pairs at 3.01 Å, half of the Fe1–Fe2 pairs at 3.93 Å, none at 5.35 Å and half of the Fe1–Fe1 pairs at 6.60 Å)", "energy_meV_per_magnetic_atom": -16.7}, {"order": "spins opposed in none of the Fe2–Fe2 pairs at 2.31 Å, all of the Fe1–Fe1 pairs at 3.01 Å, half of the Fe1–Fe2 pairs at 3.93 Å, half at 5.35 Å and half of the Fe1–Fe1 pairs at 6.60 Å", "energy_meV_per_magnetic_atom": -10.0}, {"order": "spins opposed in none of the Fe2–Fe2 pairs at 2.31 Å, all of the Fe1–Fe1 pairs at 3.01 Å, half of the Fe1–Fe2 pairs at 3.93 Å, half at 5.35 Å and all of the Fe1–Fe1 pairs at 6.60 Å", "energy_meV_per_magnetic_atom": -7.1}, {"order": "parallel spins on Fe1 and Fe2", "energy_meV_per_magnetic_atom": 0}, {"order": "spins opposed in all of the Fe2–Fe2 pairs at 2.31 Å, none of the Fe1–Fe1 pairs at 3.01 Å, all of the Fe1–Fe2 pairs at 3.93 Å, half at 5.35 Å and half of the Fe1–Fe1 pairs at 6.60 Å", "energy_meV_per_magnetic_atom": 7.9}]}, "structure": {"cell": {"a": 8.53, "b": 8.934, "c": 9.689}, "sites": [["Mg", "2a", 0, 0, 0], ["Mg", "2c", 0.5, 0.5, 0], ["Zr", "8l", 0, 0.2082, 0.2328], ["Zr", "8m", 0.3072, 0, 0.3169], ["Zr", "8n", 0.2924, 0.1904, 0], ["Fe", "4g", 0, 0.3308, 0], ["Fe", "4j", 0.5, 0, 0.1213]], "relaxed_in": "r²SCAN", "starting_structure": "a calculated one from the Alexandria database"}, "ground_state": {"method": "r²SCAN", "program": "dft", "energy_above_hull_meV_per_atom": 147}, "notes_on_the_results": {"notes": ["By their coarse meshes of k-points, the list's energies can be several meV off.", "Spins are parallel out to 2.35 Å, and opposed in all of the Fe1–Fe1 pairs at 3.02 Å and in half of the Fe1–Fe2 pairs at 3.97 Å.", "This is the lowest state found from 24 collinear starts. The list's distances and energies, per Fe, are from rougher runs with fewer k-points, on the structure relaxed from parallel spins. With the two compared states relaxed and with the full k-points, this state lies 19.9 meV per Fe below the state whose large Fe spins are parallel. The list leaves out further states, from −5.8 up.", "In its magnetic order, a distortion shifts atoms by up to 0.02 Å, which is averaged out in the structure that is given."]}}